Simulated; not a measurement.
{"what": "the O 1s, Ti 2p and Hf 4f XPS lines at a defect", "defect": "interstitial O", "place": "2.0 Å from the electrode's outer plane at interface 1", "stack": "amorphous HfO₂ and amorphous SiO₂ between TiN(001) electrodes with 1.7 more O per nm²", "series": ["XPS lines: Interstitial O, in a stack of amorphous HfO₂ and amorphous SiO₂ between TiN(001) electrodes with 1.7 more O per nm², by its depth", "XPS lines: Interstitials at interface 1, in a stack of amorphous HfO₂ and amorphous SiO₂ between TiN(001) electrodes with 1.7 more O per nm², by the element"], "model": "The clean cell has 311 atoms and an area of 116 Å², with sides of 10.8 and 10.8 Å. It repeats the electrode and the oxide with no vacuum, so it's a shorted capacitor with two interfaces, whose outer planes of metal are 23.0 Å apart. The amorphous HfO₂ lies at interface 1 and reaches 12.2 Å from it, and the amorphous SiO₂ at interface 2. The electrode is 5 atomic planes of rock-salt TiN(001). It has r²SCAN's lattice. The oxide has 2 O atoms beyond its formula for each interface. So thin a glass lies partly in layers along the electrodes. The clean stack has fields of its own, which a charged defect feels: its bands fall towards the boundary between the oxides from both sides, by about 1.2 eV through the SiO₂. The learned potential PET-MAD melted the oxide and cooled it over 19 ps to its bulk's density, with springs that kept the electrode whole, the silica fully bonded and the layers from mixing. r²SCAN took the lowest of 3 such stacks, tried 56 local disturbances on it (none of the last round lowered it by over 0.06 eV), and relaxed its atoms and period. It is one model, and a real interface has many structures. A barrier comes from a straight line through the oxide's inner potentials, extended towards the metal, though in a glass they can bend. ", "method": "XPS binding energies by ΔSCF in VASP 6.6.1, with plane waves to 420 eV and PAW potentials, in the meta-GGA r²SCAN, the meta-GGA LAK and the GGA PBEsol, each self-consistent. A binding energy is the total energy with one core electron taken from one atom, less the ground state's, with the atoms held. The valence electrons relax about the hole. The hole is spherical and has no spin, and the other core electrons are frozen, so there are no multiplets, spin–orbit splittings, satellites or widths. The structures were relaxed beforehand in our DFT code's r²SCAN. The runs have the one k-point (¼, ¼, 0), 0.2 eV of Gaussian smearing and no spin. The electron goes to the Fermi level, so the cell stays neutral. The hole's periodic images are removed by this study's own model of a Gaussian charge between grounded plates, with the oxide's calculated optical permittivity. The metal's electrons screen the hole, partly on its own atom, whose gain is counted in the bands within about 1 eV of the Fermi level. Holes are made only in the metal and within about 5.5 Å of it, since in so small a cell a further one and its images can pull the oxide's conduction band down to the Fermi level. The defect has the lowest form that a search found near its site, from starts that were built by rule or proposed by learned potentials. It's named as it was built, and its bonds show what it became. Only a few of the added and near atoms have a hole. Most near ones were picked for a bond to an added atom or for the largest change of their potential in our DFT code, so they aren't typical. The Fermi level sets its charge. Its own images are removed by that model too, with the static permittivity and a charge that is fitted to the far atoms' levels. The PAW files are Hf_sv_GW, N, O, Si_GW and Ti_sv. Where mixing didn't settle, a run went on by direct minimisation, and any error from FEXCP is that first try's.", "known_errors": "Against measurements, this study's HSE06 values (r²SCAN's at metals) were off on average by 0.32 eV (28.4%) in 55 shifts of atoms at interfaces or defects (with the right sign in 50 of the 51 of 0.3 eV or more), 0.33 eV (12.1%) in 16 shifts between layers (with the right sign in 16 of the 16 of 0.3 eV or more) and 0.42 eV (42% of a typical shift of 1 eV) in 38 lines counted from another element's or from a metal's Fermi level. Our marks are 25% with nine right signs in ten for each of the first two groups, and 0.5 eV for the third. By those, the first misses. Without GeO₂'s values, whose miss led us to change Ge's PAW file, the first group was 0.29 eV (26.6%) off, and the first misses. 49 more measured values have no calculated one. A measured peak's assignment to a bonding is itself often inferred, and some were measured on another shell, as Ga's and Ge's 3d. Of the shifts in the first two groups, O's 12 were 0.50 eV (32.1%) off. As a test of the frozen core, HSE06's shifts between gas molecules were set against all-electron ΔSCF in PySCF: O 1s was, on average over 15 shifts, 0.02 eV (1%) off; Ti 2p was, in one shift, 0.29 eV (7%) too large; Hf 4f was, on average over 3 shifts, 0.29 eV (21%) too large. The oxide's binding energies include this model's interface dipole, and are probably too high: against 18 measurements, such stacks' barriers for electrons in our DFT code's HSE06 were 0.8 eV off on average (25%) with oxidised interfaces and 1.3 eV (42%) with stoichiometric ones, mostly too low. In r²SCAN, in two stacks on Ru, a 4 × 4 mesh of k-points lowered the metal's line by 0.12 to 0.13 eV, which can be most of a metal atom's shift, and six of the oxide's by up to 0.06 eV (6% of a shift of 1 eV). In four stacks, twice the area moved eight of the oxide's lines by −0.07 to +0.12 eV. It raised most those whose hole draws part of an electron into the oxide, as happens where the barrier is low. ", "notes": ["With the defect, O175 lies 2.4 Å from its own site in the clean stack; the added O312 has taken the site of O175; 16 bonds beyond the defect's own atoms have formed or broken, so the changes include a rearrangement of the stack.", "The clean stack has fields of its own, which a charged defect feels: its bands fall towards the boundary between the oxides from both sides, by about 1.2 eV through the SiO₂. ", "No value is given where the hole and its periodic images pull an empty level of the oxide down to the Fermi level, and so draw electrons from the metal, which sudden photoemission need not do. That is so in r²SCAN, LAK and PBEsol for Hf132 in the clean stack, Hf195 in the clean stack and Hf230 in the clean stack.", "A hole within 3.5 Å of the metal can take much of an electron from it. Its value is then that of this well-screened state, which lies up to about 1 eV under the poorly screened one, may hold only part of the line's intensity, and doesn't count in a mean line. That is so in r²SCAN, LAK and PBEsol for Hf199 in the clean stack, and in r²SCAN and LAK for Hf199 with the defect."], "conventions": "A shift is positive where the binding energy is higher, and counts from a layer's mean line in the clean stack: O 1s and Hf 4f from that of the amorphous HfO₂ and Ti 2p from that of the electrode. A mean line is that of the layer's regular inner atoms, with their mean initial state and the mean screening of up to three of them. In the oxide they are those 3 to 5.5 Å from the metal, which screens them more than it would a thick film, and so unevenly that this zero is uncertain by a few tenths of an eV. A shift's initial-state part is that of the core's Kohn–Sham level in the ground state, and its final-state part is the rest, which comes from how the hole is screened. Each binding energy is calculated as a difference from the same line in a gas, and put on an absolute scale by the measured O 1s at 539.9 eV in H₂O (as given in Huang, J. Chem. Theory Comput., 20, 7990, 2024) and Ti 2p₃/₂ at 465.4 eV in TiCl₄ (as given in Kahk, Faraday Discuss., 236, 364, 2022). A shift uses no measured value. Bader charges are our DFT code's, in r²SCAN, without the hole. Atoms keep their numbers in the clean stack. A depth counts from the plane that divides two layers, which an interface's own atoms can lie on either side of. Added atoms follow the last. A change is an atom's binding energy with the defect, less its own in the clean stack. Places in Å count from the defect's centre, with z across the layers.", "mean_lines_of_the_clean_stack": [{"line": "Ti 2p", "layer": "electrode", "inner_atoms": 13, "of_which_a_hole_counts_in_the_mean": 1, "shift_eV": "the zero", "Ti 2p₃/₂ binding energy from the Fermi level, eV": {"r²SCAN": 455.13, "LAK": 455.0, "PBEsol": 455.57}, "standard_deviation_of_their_initial_state_shifts_in_PBEsol_eV": 0.04}, {"line": "Hf 4f", "layer": "amorphous HfO₂", "inner_atoms": 5, "of_which_a_hole_counts_in_the_mean": 0, "shift_eV": "the zero", "standard_deviation_of_their_initial_state_shifts_in_PBEsol_eV": 0.24}, {"line": "O 1s", "layer": "amorphous HfO₂", "inner_atoms": 14, "of_which_a_hole_counts_in_the_mean": 3, "shift_eV": "the zero", "O 1s binding energy from the Fermi level, eV": {"r²SCAN": 531.36, "LAK": 531.4, "PBEsol": 531.33}, "standard_deviation_of_their_initial_state_shifts_in_PBEsol_eV": 0.29, "part of the line that is screening by the other layers, in the continuum model, eV": -0.28}, {"line": "O 1s", "layer": "amorphous SiO₂", "inner_atoms": 12, "of_which_a_hole_counts_in_the_mean": 3, "shift_eV": {"r²SCAN": 1.3, "LAK": 1.36, "PBEsol": 1.25}, "O 1s binding energy from the Fermi level, eV": {"r²SCAN": 532.67, "LAK": 532.76, "PBEsol": 532.59}, "standard_deviation_of_their_initial_state_shifts_in_PBEsol_eV": 0.3, "part of the line that is screening by the other layers, in the continuum model, eV": -0.7}], "the_same_atoms_in_the_clean_stack": [{"atom": "Ti129", "place": "in the electrode's outer plane at interface 1", "bonds_angstrom": {"N99": 2.017, "N127": 2.034, "N121": 2.057, "N111": 2.156, "N122": 2.203}, "bader_charge": 1.84, "Ti 2p shift, eV": {"r²SCAN": 0.01, "LAK": 0.0, "PBEsol": -0.02}, "parts_of_PBEsol's_shift_eV": {"initial_state": 0.05, "final_state": -0.07}, "Ti 2p₃/₂ binding energy from the Fermi level, eV": {"r²SCAN": 455.13, "LAK": 455.0, "PBEsol": 455.55}}, {"atom": "Hf199", "place": "2.6 Å into the amorphous HfO₂ from the electrode's outer plane at interface 1", "bonds_angstrom": {"O224": 1.969, "O219": 2.043, "O175": 2.095, "O233": 2.129, "O158": 2.241, "N111": 2.378}, "bader_charge": 2.65, "Hf 4f binding energy from the Fermi level, less that of gaseous HfF₄ from the vacuum, eV": {"r²SCAN": -8.42, "LAK": -8.27, "PBEsol": -8.47}, "its_gain_of_electrons_with_the_hole_in_r²SCAN": 0.5}, {"atom": "O175", "place": "2.7 Å into the amorphous HfO₂ from the electrode's outer plane at interface 1", "bonds_angstrom": {"Hf199": 2.095, "Hf201": 2.117, "Hf137": 2.229}, "bond_angles_degrees": [95, 115, 122], "bader_charge": -1.39, "O 1s shift, eV": {"r²SCAN": -0.07, "LAK": -0.06, "PBEsol": -0.09}, "parts_of_PBEsol's_shift_eV": {"initial_state": 0.16, "final_state": -0.25}, "O 1s binding energy from the Fermi level, eV": {"r²SCAN": 531.29, "LAK": 531.35, "PBEsol": 531.25}, "its_gain_of_electrons_with_the_hole_in_r²SCAN": 0.0}], "with_the_defect": [{"place": "2.0 Å into the amorphous HfO₂ from the electrode's outer plane at interface 1", "new_bonds_angstrom": {"Ti129–O312": 2.02, "Hf136–O197": 2.52, "O142–Hf172": 2.76, "O142–Hf204": 2.77, "O150–Hf220": 2.16, "O154–Hf218": 2.36, "O175–Hf200": 2.05, "Hf182–O183": 2.69, "Hf182–O288": 2.21, "Hf199–O312": 2.08, "Hf201–O312": 2.09}, "broken_bonds_angstrom": {"N111–Hf199": 3.04, "O134–Hf220": 3.22, "Hf136–O142": 3.54, "O146–Hf182": 3.03, "Hf156–O223": 2.9, "O175–Hf201": 4.25, "O183–Hf200": 3.53, "O203–Hf204": 3.39}, "atoms_with_a_hole": [{"atom": "O312", "which": "added", "place": "2.0 Å into the amorphous HfO₂ from the electrode's outer plane at interface 1", "bonds_angstrom": {"Ti129": 2.015, "Hf199": 2.085, "Hf201": 2.094}, "bond_angles_degrees": [102, 116, 123], "bader_charge": -1.34, "O 1s shift, eV": {"r²SCAN": -0.77, "LAK": -0.78, "PBEsol": -0.72}, "parts_of_PBEsol's_shift_eV": {"initial_state": -0.38, "final_state": -0.34}, "O 1s binding energy from the Fermi level, eV": {"r²SCAN": 530.59, "LAK": 530.63, "PBEsol": 530.61}, "its_gain_of_electrons_with_the_hole_in_r²SCAN": -0.01}, {"atom": "Ti129", "which": "bonded to the added O", "place": "in the electrode's outer plane at interface 1", "bonds_angstrom": {"O312": 2.015, "N127": 2.03, "N121": 2.091, "N111": 2.138, "N99": 2.143, "N122": 2.216}, "bader_charge": 1.99, "Ti 2p shift, eV": {"r²SCAN": 0.52, "LAK": 0.56, "PBEsol": 0.42}, "parts_of_PBEsol's_shift_eV": {"initial_state": 0.46, "final_state": -0.04}, "Ti 2p₃/₂ binding energy from the Fermi level, eV": {"r²SCAN": 455.65, "LAK": 455.56, "PBEsol": 456.0}, "change_eV": {"r²SCAN": 0.52, "LAK": 0.56, "PBEsol": 0.44}, "parts_of_PBEsol's_change_eV": {"initial_state": 0.41, "final_state": 0.03}}, {"atom": "Hf199", "which": "bonded to the added O", "place": "2.9 Å into the amorphous HfO₂ from the electrode's outer plane at interface 1", "bonds_angstrom": {"O224": 2.0, "O175": 2.048, "O312": 2.085, "O233": 2.115, "O219": 2.15, "O158": 2.251}, "bader_charge": 2.72, "Hf 4f binding energy from the Fermi level, less that of gaseous HfF₄ from the vacuum, eV": {"r²SCAN": -8.3, "LAK": -8.12, "PBEsol": -8.38}, "its_gain_of_electrons_with_the_hole_in_r²SCAN": 0.4, "change_eV": {"r²SCAN": 0.12, "LAK": 0.15, "PBEsol": 0.09}, "parts_of_PBEsol's_change_eV": {"initial_state": -0.25, "final_state": 0.34}}, {"atom": "O175", "which": "2.9 Å from the defect's centre", "place": "4.3 Å into the amorphous HfO₂ from the electrode's outer plane at interface 1", "bonds_angstrom": {"Hf199": 2.048, "Hf200": 2.052, "Hf137": 2.248}, "bond_angles_degrees": [106, 111, 135], "bader_charge": -1.34, "O 1s shift, eV": {"r²SCAN": -0.29, "LAK": -0.28, "PBEsol": -0.26}, "parts_of_PBEsol's_shift_eV": {"initial_state": -0.29, "final_state": 0.03}, "O 1s binding energy from the Fermi level, eV": {"r²SCAN": 531.07, "LAK": 531.12, "PBEsol": 531.07}, "its_gain_of_electrons_with_the_hole_in_r²SCAN": 0.0, "change_eV": {"r²SCAN": -0.22, "LAK": -0.22, "PBEsol": -0.18}, "parts_of_PBEsol's_change_eV": {"initial_state": -0.45, "final_state": 0.27}}], "near_atoms_angstrom": {"O312": [0.0, 0.0, 0.0], "Ti129": [0.44, -0.17, -1.96], "Hf199": [-1.58, -1.02, 0.9], "Hf201": [0.0, 2.08, 0.26], "O203": [-0.17, 1.43, 2.16], "N111": [-1.67, -0.51, -2.09], "N122": [-0.03, 2.0, -1.94], "O175": [-0.27, -1.61, 2.36], "O224": [-1.17, -2.69, -0.12], "O213": [-2.2, 1.97, 0.08], "N127": [0.87, -2.15, -2.07], "O308": [1.98, 2.48, 0.01], "Hf137": [1.03, 0.1, 3.01], "N121": [2.47, 0.3, -2.02], "O233": [-2.64, 0.41, 2.05], "Ti116": [-2.12, 1.6, -2.07], "Ti130": [-1.26, -2.57, -2.09]}, "PBEsol's initial-state changes of the near atoms' lines, with no hole, eV": {"Ti129 2p": 0.41, "Hf199 4f": -0.25, "Hf201 4f": 0.11, "O203 1s": -0.22, "N111 1s": -0.43, "N122 1s": -0.12, "O175 1s": -0.45, "O224 1s": -0.26, "O213 1s": -0.2, "N127 1s": -0.02, "O308 1s": -0.02, "Hf137 4f": -0.33, "N121 1s": -0.06, "O233 1s": -0.12, "Ti116 2p": 0.05, "Ti130 2p": 0.03}}], "agreement_of_the_functionals_on_the_changes": {"margin": 0.1, "all methods": {"on_each_atom's_sign": {"agree": 2, "disagree": 0, "too_close_to_tell": 1}, "on_each_pair's_order": {"agree": 3, "disagree": 0}}, "LAK against r²SCAN": {"on_each_atom's_sign": {"agree": 3, "disagree": 0}, "on_each_pair's_order": {"agree": 3, "disagree": 0}, "mean_difference": 0.0233, "mean_absolute_difference_as_percent_of_the_mean_size": 8.1, "mean_absolute_difference_in_changes_between_atoms_as_percent_of_their_mean_size": 5.4}, "PBEsol against r²SCAN": {"on_each_atom's_sign": {"agree": 2, "disagree": 0, "too_close_to_tell": 1}, "on_each_pair's_order": {"agree": 3, "disagree": 0}, "mean_difference": -0.0233, "mean_absolute_difference_as_percent_of_the_mean_size": 17.4, "mean_absolute_difference_in_changes_between_atoms_as_percent_of_their_mean_size": 16.2}}, "median minutes for one hole on 32 CPUs, with each functional starting from the last one's orbitals": {"PBEsol": 23.1, "r²SCAN": 13.4, "LAK": 13.4}, "run_times": ["single points of the ground state in VASP, in PBEsol, then r²SCAN, then LAK, 2 runs (311 to 312 atoms): 2,135 to 2,154 s each on 32 vCPUs (AMD EPYC).", "single points with a core hole in VASP, in PBEsol, then r²SCAN, then LAK, 17 runs (311 to 312 atoms): 1,984 to 17,104 s each on 32 vCPUs (AMD EPYC, Intel Xeon)."]}